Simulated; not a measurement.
{"formula": "Ba6Si2HBr3", "space_group": "C2/m", "property": "relaxed structure and formation energy", "method": {"name": "r²SCAN+rVV10", "program": "dft"}, "notes": ["A learned potential took the relaxation's first steps, and DFT finished it. No distortion of lower symmetry was looked for, except any that an order of spins or orbitals brings, so the crystal may be unstable against one.", "The hull is built from a list of measured and predicted phases of these elements, in the same method. Most of those were relaxed by a learned potential and then loosely by DFT, which in a few left the potential's cell as it was.", "A label such as Ba1 counts that element's sites, in the structure's order.", "Our list of phases has no other structure of this formula, so none was compared."], "caution": "Some of these results are doubtful; see the notes after them.", "values": {"formation_energy_eV_per_atom": -1.23, "energy_above_hull_meV_per_atom": 74, "cohesive_energy_eV_per_atom": 3.71, "band_gap_eV": 0.16, "gap_is_direct": false, "least_direct_gap_eV": 0.3, "density_g_per_cm3": 4.14, "volume_Å3_per_atom": 37.47, "magnetic_order": "none", "dimensions_of_bonding": 3, "is_polar": false, "nearest_neighbours_Å": {"Ba–Si": 3.2, "Ba–H": 3.23, "Ba–Br": 3.47}, "neighbours": {"Ba1": "2 Si at 3.20 Å, 1 H at 3.23 Å and 3 Br (1 at 3.47 and 2 at 3.49 Å)", "Ba2": "2 Si at 3.21 Å, 1 H at 3.25 Å and 3 Br (1 at 3.48, 1 at 3.49 and 1 at 3.50 Å)", "Si": "6 Ba (2 at 3.20 and 4 at 3.21 Å) [octahedron, angles 86 to 93°]", "H": "6 Ba (2 at 3.23 and 4 at 3.25 Å) [HBa₆ octahedron, angles 86 to 94°]", "Br1": "6 Ba (2 at 3.47 and 4 at 3.50 Å) [BrBa₆ octahedron, angles 84 to 96°]", "Br2": "6 Ba (2 at 3.48 and 4 at 3.49 Å) [BrBa₆ octahedron, angles 84 to 97°]"}, "lowest_mixture_of_other_formulas": [{"formula": "Ba3SiBr2", "space_group": "Fddd", "share_of_atoms": 0.5, "formation_energy_eV_per_atom": -1.527, "structure_is_by_analogy": true}, {"formula": "Ba2Si", "space_group": "Pnma", "share_of_atoms": 0.25, "formation_energy_eV_per_atom": -0.471, "structure_is_from": "the Materials Project"}, {"formula": "BaHBr", "space_group": "P4/nmm", "share_of_atoms": 0.25, "formation_energy_eV_per_atom": -1.693, "structure_is_from": "the Materials Project"}], "energy_above_that_mixture_meV_per_atom": 74}, "structure": {"cell": {"a": 8.115, "b": 14.056, "c": 8.329, "beta": 108.82}, "sites": [["Ba", "4i", 0.2635, 0, 0.781], ["Ba", "8j", 0.2427, 0.1687, 0.2223], ["Si", "4g", 0, 0.3329, 0], ["H", "2a", 0, 0, 0], ["Br", "2d", 0, 0.5, 0.5], ["Br", "4h", 0, 0.1645, 0.5]], "relaxed_in": "r²SCAN+rVV10", "before_relaxation": {"source": "a calculated one from the Alexandria database", "space_group": "C2/m", "cell": {"a": 8.194, "b": 14.197, "c": 8.508, "beta": 108.6}, "sites": [["Ba", "4i", 0.2673, 0, 0.7838], ["Ba", "8j", 0.2424, 0.1698, 0.2185], ["Si", "4g", 0, 0.333, 0], ["H", "2a", 0, 0, 0], ["Br", "2d", 0, 0.5, 0.5], ["Br", "4h", 0, 0.1643, 0.5]]}}, "notes_on_the_results": {"notes": ["With a gap as narrow as this crystal's, r²SCAN+rVV10 can put the wrong valley lowest, as it does in Ge.", "Through its 1 H and 3 Br, each Ba shares edges with 5 Ba, and corners with 10 Ba (Ba–H/Br–Ba 84 to 180°). That count leaves out Si.", "The formation energy is relative to bcc Ba, diamond Si, H₂ molecules and solid Br₂.", "No moments survive from a start with parallel spins.", "The band gap is indirect, from a point near k = (0.65, 0, −0.36) to the zone-boundary point k = (0, 1, 0). The least direct gap lies at the zone-boundary point k = (0, 1, 0). Here k is in the reciprocal axes of the conventional cell.", "In r²SCAN+rVV10, a gap as narrow as this crystal's is often half the real one, or less."], "on_the_method": {"known_error": "On compounds with a large volume per atom in our tests, it missed measured formation enthalpies by 0.06 eV per atom and volumes by 1.7% on average. Its competing phases and elements may have used any of our builds. Put on one zero, their energies agreed within 0.13 meV per atom in nine of ten, but about one magnetic run in fifty ended in another state."}}, "run_times": {"relaxation_and_ground_state": ["The learned potential PET-MAD, first guess at the structure, which DFT may not use (12 atoms): 18 s on 4 vCPUs (AMD EPYC).", "r²SCAN+rVV10 single point, 3 runs (12 atoms, 3×3×3 k-mesh): from 4 s (light settings) to 10 s (spin-polarised) on 4 vCPUs (AMD EPYC), summing to 23 s.", "r²SCAN+rVV10 relaxation, 2 runs (12 atoms): 7 s (36 k-points, 7 steps) and 19 s (100 k-points, 2 steps) on 16 vCPUs.", "r²SCAN+rVV10 single point with band energies, 2 runs (12 atoms, 63 k-points): 8 s (bands at 86 k-points) and 21 s (bands at 38 k-points) on 16 vCPUs.", "Together these used 17 vCPU-minutes."]}}